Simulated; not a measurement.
{"formula": "Cs2NaBAs2", "space_group": "C2/m", "property": "effective masses", "method": {"name": "r²SCAN+rVV10 without spin–orbit coupling or phonons, as the bare bands' conductivity masses, averaged over each edge's carriers at 300 K", "program": "The DFT code and BoltzTraP2 26.3.1", "known_error": "In our tests against HSE06 with spin–orbit coupling, r²SCAN's mean masses were 8% off for the electrons of 12 semiconductors and 13% off for the holes of nine, which were mostly too light."}, "notes": ["A carrier's mass is the harmonic mean over directions.", "The distance to the next band is the least at one k-point, among the states within 0.1 eV of the edge.", "Coordinates of k are in the reciprocal axes of the conventional cell.", "The remaining notes are on the crystal's structure and ground state.", "The gap in r²SCAN+rVV10 is typically 20 to 30% too narrow, by our tests."], "structure": {"cell": {"a": 12.957, "b": 5.433, "c": 12.958, "beta": 118.45}, "sites": [["Cs", "4i", 0.0887, 0, 0.4034], ["Cs", "4i", 0.3347, 0, 0.8232], ["Na", "4i", 0.3378, 0, 0.1245], ["B", "2a", 0, 0, 0], ["B", "2d", 0, 0.5, 0.5], ["As", "4i", 0.0903, 0, 0.9224], ["As", "4i", 0.357, 0, 0.3618]], "relaxed_in": "r²SCAN+rVV10", "starting_structure": "a calculated one from the Alexandria database"}, "values": {"electron_mass_mₑ": 0.59, "electron_masses_by_direction_mₑ": {"at 9° from [10−1]": 0.38, "at 9° from [101]": 0.68, "along b": 1.0}, "electron_density_of_states_mass_mₑ": 0.99, "effective_density_of_conduction_states_at_300_K_per_cm3": 2.5e+19, "conduction_bottom_at": "zone-boundary point k = (0.5, 0.5, −0.5)", "distance_to_the_next_conduction_band_eV": 0.54, "hole_mass_mₑ": 2.5, "hole_masses_by_direction_mₑ": {"along b": 1.7, "at 5° from c": 2.1, "at 5° from the normal to the bc plane": 7.7}, "hole_density_of_states_mass_mₑ": 3.1, "effective_density_of_valence_states_at_300_K_per_cm3": 1.4e+20, "valence_top_at": "zone-boundary point k = (1, 0, 0)", "distance_to_the_next_valence_band_eV": 0.04}, "ground_state": {"method": "r²SCAN+rVV10", "program": "dft", "energy_above_hull_meV_per_atom": 17, "magnetic_order": "none"}, "run_times": {"this_property": ["r²SCAN+rVV10 single point with band energies, 6 runs (12 atoms, 25 k-points): from 10 s (bands at 147 k-points) to 47 s (bands at 320 k-points) on 16 vCPUs, summing to 2.1 min.", "r²SCAN+rVV10 single point with band energies (12 atoms, 25 k-points, bands at 1 k-point): 18 s on 4 vCPUs (Intel Xeon).", "BoltzTraP2, band interpolation and Boltzmann transport (12 atoms, 6 bands, 687 irreducible k-points): 27 s on 4 vCPUs (AMD EPYC).", "Together these used 37 vCPU-minutes."]}}